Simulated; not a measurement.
{"formula": "CuReF6", "space_group": "P-1", "property": "orbital make-up of the electronic states", "method": {"name": "r²SCAN, with Löwdin's projections of the states", "program": "our DFT code", "known_error": "In our tests on 61 crystals, our DFT code and VASP agreed within 0.05 eV on a centre and 1 point on a share nine times in ten, but another choice of orbitals often changes a share by 10 to 60% of itself, and typically moves a centre by 0.1 eV, or by 0.3 for an early metal's d and 0.7 for a metal's p."}, "notes": ["Our DFT code projects the states on free atoms' orbitals, made orthogonal by Löwdin's method, and our own script averages over energy, so counts and shares are approximate.", "A shell's centre is the mean energy of the middle 80% of its filled states, over all its element's atoms, and its marks are the means around their 10% and 90% points. Its count includes its share of the bonds, so a formally empty shell has one too.", "What a shell has below the lowest energy that is counted, as in the 2s bands of N, O and F, is left out, so its count can be short.", "Energies are from the valence-band top, and states are counted down to −12 eV. A shell may have gaps between its marks, so its centre is a mean and needn't be a level. Weight in a distant band can pull a mark far out, and the centre too.", "The shares of the highest filled and the lowest empty state are means over any states that are degenerate with them. Those within 0.3 eV can differ, since a flatter band nearby can outweigh that state.", "The rest of the states lies in shells that aren't named, such as most elements' outer s, or in no orbital, as between the atoms. Most metals' empty p shells aren't projected on, so their neighbours' counts and shares take in part of that weight.", "These states are calculated without spin–orbit coupling, which would split Re 5d.", "The remaining notes are on the crystal's structure and ground state.", "The magnetic orders were compared without spin–orbit coupling, which is strong on Re, and can change which is lowest.", "r²SCAN can choose the wrong magnetic order, or give one to a crystal that really has none."], "caution": "The crystal's structure or ground state is in some doubt; see the notes after the results.", "structure": {"cell": {"a": 4.949, "b": 5.03, "c": 5.38, "alpha": 63.91, "beta": 89.75, "gamma": 61.32}, "sites": [["Cu", "1a", 0, 0, 0], ["Re", "1f", 0.5, 0, 0.5], ["F", "2i", 0.1162, 0.1386, 0.2507], ["F", "2i", 0.248, 0.1469, 0.745], ["F", "2i", 0.4174, 0.4652, 0.2662]], "relaxed_in": "r²SCAN", "starting_structure": "a calculated one from the Alexandria database"}, "values": {"filled_shells": {"Cu 3d": {"electrons_per_atom": 9.3, "centre_eV": -2.09, "lower_mark_eV": -4.9, "upper_mark_eV": -0.9}, "Re 5d": {"electrons_per_atom": 4.3, "centre_eV": -3.82, "lower_mark_eV": -7.9, "upper_mark_eV": -0.1}, "F 2p": {"electrons_per_atom": 5.6, "centre_eV": -5.53, "lower_mark_eV": -7.6, "upper_mark_eV": -3.7}}, "shares_within_0.3_eV_of_the_valence_band_top_percent": {"Re 5d": 59, "F 2p": 29, "Cu 3d": 9, "the rest": 3}, "shares_within_0.3_eV_of_the_conduction_band_bottom_percent": {"Cu 3d": 61, "F 2p": 20, "Re 5d": 16, "the rest": 3}, "shares_of_the_highest_filled_state_percent": {"Re 5d": 58, "F 2p": 29, "Cu 3d": 10, "the rest": 3}, "shares_of_the_lowest_empty_state_percent": {"Cu 3d": 82, "F 2p": 15, "the rest": 2}}, "ground_state": {"method": "r²SCAN", "program": "our DFT code", "energy_above_hull_meV_per_atom": 0, "magnetic_order": "antiferromagnetic"}, "notes_on_the_results": {"notes": ["The remaining notes are on the crystal's structure and ground state.", "The crystal's relaxation began in space group R-3 with 8 atoms in the primitive cell, and didn't keep that symmetry.", "Without a U, the gap in r²SCAN of a compound with moments on an open d shell can be several times too narrow."]}, "run_times": {"this_property": ["Our DFT code, r²SCAN single point with density of states (16 atoms, 144 k-points, 968-point k-mesh for the density of states, spin-polarised): 2.8 min on 16 vCPUs (Intel Xeon)."]}}